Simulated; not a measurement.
{"formula": "Ag2(BF4)F2", "space_group": "Pmc2_1", "property": "Bader charges", "method": {"name": "r²SCAN, with Bader's analysis of the density", "program": "our DFT code", "known_error": "In our tests on over 100 crystals, our DFT code's and VASP's mean charges of an element differed by 0.01 e in the median, and by about 0.3 e at most, in perchlorates, where our DFT code's match a calculation with all the electrons."}, "notes": ["Sites are numbered by element in the order of the structure's list, and are given only where an element's atoms differ by 0.05 e or more.", "A Bader charge is not an oxidation state: in a salt it's usually smaller, and in an alloy it also counts how the atoms share the space.", "Our own script averages the atoms' charges, and gives any maximum of the density on a bond between two like atoms of a non-metal or metalloid to those atoms.", "Electrons between the atoms, as in an electride, count as an atom's unless the density has a maximum there.", "The remaining notes are on the crystal's structure and ground state.", "Without a U, r²SCAN can turn an insulating oxide or halide with moments into a metal.", "r²SCAN can give a metal moments that are too large, or that the real one lacks, and can choose the wrong order."], "caution": "The crystal's structure or ground state is in some doubt; see the notes after the results.", "values": {"mean_charges_e": {"Ag": 1.08, "B": 2.52, "F": -0.78}, "charges_of_unlike_sites_e": {"F1": -0.65, "F2": -0.66, "F3": -0.85, "F4": -0.84, "F5": -0.84}, "mean_basin_volumes_Å3": {"Ag": 18.1, "B": 1.0, "F": 14.5}}, "structure": {"cell": {"a": 5.13, "b": 7.777, "c": 6.671}, "sites": [["Ag", "2a", 0, 0.129, 0], ["Ag", "2a", 0, 0.37, 0.4456], ["B", "2b", 0.5, 0.1906, 0.6124], ["F", "2a", 0, 0.1073, 0.3374], ["F", "2a", 0, 0.392, 0.1025], ["F", "2b", 0.5, 0.0162, 0.5738], ["F", "2b", 0.5, 0.2882, 0.436], ["F", "4c", 0.2755, 0.2374, 0.7239]], "relaxed_in": "r²SCAN", "starting_structure": "a calculated one from the Alexandria database"}, "ground_state": {"method": "r²SCAN", "program": "our DFT code", "energy_above_hull_meV_per_atom": 38, "magnetic_order": "ferromagnetic", "kind_of_order_is_decided_in_this_method": false}, "notes_on_the_results": {"notes": ["The basins leave out 7% of the cell, where the density is under 0.001 electrons per bohr³.", "The remaining notes are on the crystal's structure and ground state.", "The crystal's relaxation began in space group P1 with 18 atoms in the primitive cell, and ended within 0.03 Å of the higher symmetry of space group Pmc2_1.", "The magnetic order is undecided, since the lowest states are too close to rank with confidence."]}, "run_times": {"this_property": ["Our DFT code, r²SCAN single point with Bader charges (18 atoms, 360 k-points, spin-polarised): 2.7 min on 16 vCPUs (AMD EPYC)."]}}